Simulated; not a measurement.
{"property": "binding of a point defect to a dislocation", "host": "C", "host_structure": "diamond-cubic", "dislocation": "30° Shockley partial", "burgers_vector": "1/6⟨112⟩, 1.45 Å long", "line": "⟨110⟩", "glide_plane": "{111}", "form": "glide set, with its core atoms paired along the line", "defect": "O in place of C", "series": ["Substitutes for C, and its vacancy, at the 30° Shockley partial in diamond, by defect", "O in place of C at the dislocations of diamond, by dislocation", "Substitutional O at the 30° Shockley partial in diamond-cubic elements, by host"], "definition": "The defect's energy in the perfect crystal less that at its best place found at the core, each over the same cell without it, so that a positive value means attraction. The defect is defined by the atoms added and removed, and may take any shape. The main value has the Fermi level at the middle of each method's own gap, and on each side the charge that HSE06 makes stable there, among those found. The cores' own bands keep their filling.", "cell": "A periodic cell of 576 atoms, 10.1 Å long along the line, has two straight dislocations of opposite sign, joined by a ribbon of intrinsic stacking fault. Each lies 11 Å from the nearest other, and the cell was strained to cancel its mean stress, except along the line. One dislocation takes the defect.", "method": "Plane-wave PAW DFT in our DFT code, at 0 K, with no vibrations or spin–orbit coupling. Every run has a cutoff of 330 eV (the middle of its fade, and below the program's default for many elements) and Gaussian smearing of 0.01 eV. r²SCAN relaxed the structures, at its own lattice. The values in HSE06 and a dielectric-dependent r²SCAN hybrid (17.3% exact exchange, which is 1/ε∞ in r²SCAN) are single points on those. Each supercell's energy follows our DFT code's search for lower electronic states, magnetic ones included. The reference is a perfect supercell of 576 atoms with the same length along the line. Forces are under 0.02 eV/Å, at the k-point (¼, ¼, ¼). Charged cells have Kumagai and Oba's correction, with r²SCAN's static permittivity (a mean of 5.8), and the two cells are aligned by the potential at the atoms farthest from the cores. A charge counts only where our own test finds its carriers bound to the defect, and not spread through the cell or along a core. A carrier that only a hybrid's own relaxation would trap is missed.", "search": "At the core the learned potential PET-MAD made 79 relaxations, from unlike sites and from random leaps. At each charge of the main search another learned potential relaxed 59 starts. DFT relaxed 17 structures: the lowest of those and some sites picked for their strain or bonding, and at other charges its own lowest. The perfect crystal was searched likewise, with 11 in DFT.", "known_errors": "This kind of calculation missed its small check against measurements. In Si, r²SCAN binds neutral O 44% and neutral B 90% more strongly than measured, and neutral Au 53% more weakly, though measurements average over sites. A weaker check of sites, mostly against images of nitride alloys, passed with 9 of 10: in eight cases in GaN, AlN and diamond (four from one experiment) r²SCAN puts the solute on the observed side of the core, as its size alone would, and in GaN it picks the dislocation that gathers more Al, but not the one that gathers more Mg. Binding energies in other hosts, and the charge levels, are unchecked. In 15 repeats, a cell with 1.8 times the atoms changed r²SCAN's binding by 0.025 eV (3%) on average, and by up to 0.08 eV (20%) for a charged dopant in GaAs. In 5, a longer line changed it by 0.016 eV (1%) on average. In 29 random cases, two searches from different seeds, one twice as wide and neither with exchanges of atoms, gave main values within 0.05 eV in 25. For a vacancy and an interstitial in SiC they differed by 0.6 and 0.7 eV (19 and 66%). In 6 cases the energy at some charge differed by over 0.1 eV, so the other charges and the levels are less sure. On 67 bindings in 14 semiconductors, r²SCAN in VASP differed by 0.024 eV (2%) on average, and at most by 0.18 eV (43%), for Cu in InP. That leaves out five in which VASP ended in another spin state, and those in which it gave no value. In 58 tests of r²SCAN, PBEsol and RPBE on small cells, these settings gave forces within 0.5% of those at 600 eV with the default cores.", "charge": {"at_the_core": 0, "in_the_perfect_crystal": 0}, "binding_energy_eV": {"r²SCAN": 3.29, "HSE06": 3.34, "dielectric-dependent r²SCAN hybrid": 3.25}, "agreement": "All find attraction. They span 0.09 eV, or 3% of their mean size.", "by_charge": {"+2": {"r²SCAN at the core": "leaves holes in a band", "r²SCAN in the perfect crystal": "4 C at 1.65–1.70 Å, 0.0 μB, and metastable, as freeing carriers to a band gains 0.11 eV"}, "+1": {"r²SCAN at the core": "3 C at 1.50–1.53 Å, 1.0 μB", "r²SCAN in the perfect crystal": "3 C at 1.54–1.55 Å, 1.0 μB", "binding_eV": {"r²SCAN": 3.05, "HSE06": 3.05}}, "0": {"r²SCAN at the core": "2 C at 1.40–1.42 Å, 0.0 μB", "r²SCAN in the perfect crystal": "2 C at 1.42 Å, 0.0 μB", "binding_eV": {"r²SCAN": 3.29, "HSE06": 3.34}}, "−1": {"r²SCAN at the core": "2 C at 1.38–1.42 Å, 1.0 μB", "r²SCAN in the perfect crystal": "2 C at 1.40 Å, 1.0 μB", "binding_eV": {"r²SCAN": 3.91, "HSE06": 3.9}}, "−2": {"r²SCAN at the core": "2 C at 1.36–1.40 Å, 0.0 μB, but not stable while the clean core is neutral, so the core itself may hold these carriers", "r²SCAN in the perfect crystal": "2 C at 1.37 Å, 0.0 μB, and metastable, as freeing carriers to a band gains 0.15 eV"}}, "charge_levels": {"about": "Transitions between the charges that count, in eV above the perfect crystal's valence edge, so with no shallow, hydrogen-like ones. HSE06 has only the charges that r²SCAN makes stable, or nearly so, in or near its gap, at the core or in the crystal. The core's are given only within the window in which the clean core stays neutral, as judged by the clean array's bands and by opening a bond to trap two carriers. Here it's narrowed by a deeper trap, which separate runs found by relaxing a guest's charged form without the guest.", "r²SCAN": {"crystal's_gap": 4.38, "in_the_perfect_crystal": {"+1/0": 1.48, "0/−1": 3.55}, "window": [0.07, 3.77], "at_the_core": {"+1/0": 1.24, "0/−1": 2.93}, "binding_eV_with_the_Fermi_level_at_the_window's_ends": [3.05, 3.91]}, "HSE06": {"crystal's_gap": 5.29, "in_the_perfect_crystal": {"+2/+1": 0.3, "+1/0": 2.06, "0/−1": 4.11, "−1/−2": 5.13}, "window": [0.07, 4.58], "at_the_core": {"+1/0": 1.76, "0/−1": 3.55}, "binding_eV_with_the_Fermi_level_at_the_window's_ends": [2.82, 3.9]}}, "by_place": {"about": "r²SCAN's binding at each unlike place that it relaxed, with the charge 0 there and in the perfect crystal.", "columns": ["x from the core's middle (Å)", "y", "the clean site's volume (% over the crystal's)", "nearest atoms", "binding (eV)"], "rows": [[2.4, 0.9, -2.7, "2 C at 1.40–1.42 Å", 3.29], [0.3, 1.0, 5.1, "2 C at 1.38–1.42 Å", 3.06], [-2.2, 0.9, -3.2, "2 C at 1.40–1.42 Å", 2.73], [0.1, 0.9, 5.1, "3 C at 1.49–1.54 Å", 2.57], [0.1, 0.9, 4.5, "3 C at 1.49–1.54 Å", 2.57], [1.2, 0.0, 9.7, "2 C at 1.39–1.41 Å", 2.14], [-0.8, 3.0, -6.0, "2 C at 1.40–1.43 Å", 1.67], [5.0, 6.2, 0.0, "2 C at 1.42 Å", 0.09, "between the dislocations"]]}, "structures_in_r²SCAN": {"about": "Of the main states. Atoms are given in Å from the guest, with z along the line, and at the core y normal to {111}. The crystal's nearest neighbours are 1.54 Å apart. A Löwdin charge depends on its basis, and suits only a comparison of the two places.", "clean_core": {"period_ang": 5.03, "in_5.03_ang_of_line": {"rings_of_3_4_5_or_7_atoms": {"5": 3}, "atoms_without_their_four_usual_neighbours": {}}, "shortest_and_longest_bonds_ang": {"C–C": [1.47, 1.71]}, "least_and_greatest_bond_angle_deg": [91, 125]}, "at_the_core": {"ang_from_the_core's_middle": 2.6, "side": "the extra half-plane's (compressed)", "clean_site's_Voronoi_volume_percent_over_the_crystal's": -2.7, "clean_site's_neighbours": {"C": 4}, "electron's_potential_energy_at_the_clean_site_over_the_far_atoms'_eV": 0.06, "nearest_atoms": "2 C at 1.40–1.42 Å", "ang_off_its_site": 0.28, "host_atoms_that_moved_over_0.3_bonds": 2, "Lowdin_charge_e": -0.31, "moment_added_to_the_cell_muB": 0.0, "atoms": ["O 0.00 0.00 0.00", "C 1.23 -0.65 -0.07", "C -0.11 1.41 0.10", "C -1.24 -0.77 1.49", "C -1.30 -0.81 -1.64", "C 1.93 -0.19 1.22", "C 1.31 1.92 0.07", "C 1.94 -0.20 -1.32", "C -0.86 1.88 -1.12", "C 1.02 -2.24 -0.20", "C -0.87 1.89 1.41", "C -2.28 -0.12 -1.06", "C -0.28 -0.18 2.54", "C -0.28 -0.21 -2.55", "C 1.99 1.37 -1.23", "C -1.22 -2.22 1.03", "C 1.99 1.37 1.30", "C -0.48 -2.71 -0.27"]}, "in_the_perfect_crystal": {"nearest_atoms": "2 C at 1.42 Å", "ang_off_its_site": 0.33, "host_atoms_that_moved_over_0.3_bonds": 0, "Lowdin_charge_e": -0.28, "moment_added_to_the_cell_muB": 0.0, "relaxation_volume_from_the_cell's_pressure_ang3": 4.3, "atoms": ["O 0.00 0.00 0.00", "C -1.36 -0.39 0.15", "C 0.82 -0.39 -1.10", "C 1.00 -0.41 1.72", "C 0.14 2.01 0.24", "C 0.12 0.18 -2.32", "C -1.33 -1.90 0.21", "C -2.07 0.18 -1.06", "C 0.86 -1.90 -1.05", "C -2.00 0.19 1.46", "C 2.27 0.19 -1.00", "C 0.88 -1.87 1.51", "C -0.59 2.28 -1.03", "C -0.60 -2.41 -1.05", "C -1.33 -0.33 -2.31"]}}, "run_times": ["r²SCAN relaxation of the host alone in the dipole's cell, with a search for lower electronic states, in our DFT code (576 atoms): 303 s on 8 vCPUs (AMD EPYC).", "a search of a defect's sites and shapes, with the learned potential PET-MAD, 2 runs (576 atoms): 383 to 538 s each on 16 vCPUs (AMD EPYC, Intel Xeon).", "r²SCAN relaxation of the defect in the dipole's cell, with a search for lower electronic states, in our DFT code, 17 runs (576 atoms): 15 to 60 s each on one H100.", "relaxations with a learned potential, and not DFT, 10 runs (576 atoms): 8 to 19 s each on one shared H100.", "r²SCAN relaxation of the host after the guest has left, in the dipole's cell, with a search for lower electronic states, in our DFT code, 4 runs (576 atoms): 14 to 18 s each on one H100.", "HSE06 single point of the defect in the dipole's cell, with a search for lower electronic states, in our DFT code, 4 runs (576 atoms): 22 to 25 s each on one H100.", "HSE06 single point of the host alone in the dipole's cell, with a search for lower electronic states, in our DFT code (576 atoms): 27 s on one H200.", "r²SCAN relaxation of carriers that the clean core traps, in the dipole's cell, with a search for lower electronic states, in our DFT code, 2 runs (576 atoms): 332 to 744 s each on 8 vCPUs (AMD EPYC).", "dielectric-dependent r²SCAN hybrid single point of the defect in the dipole's cell, with a search for lower electronic states, in our DFT code (576 atoms): 30 s on one H100.", "dielectric-dependent r²SCAN hybrid single point of the host alone in the dipole's cell, with a search for lower electronic states, in our DFT code (576 atoms): 30 s on one H200.", "r²SCAN relaxation of the host alone in the perfect supercell, with a search for lower electronic states, in our DFT code (576 atoms): 261 s on 8 vCPUs (AMD EPYC).", "r²SCAN relaxation of the defect in the perfect supercell, with a search for lower electronic states, in our DFT code, 8 runs (576 atoms): 416 to 1,785 s each on 8 vCPUs (AMD EPYC).", "r²SCAN relaxation of the defect in the perfect supercell, with a search for lower electronic states, in our DFT code, 3 runs (576 atoms): 32 to 58 s each on one H100.", "HSE06 single point of the defect in the perfect supercell, with a search for lower electronic states, in our DFT code, 4 runs (576 atoms): 23 to 31 s each on one H100.", "HSE06 single point of the host alone in the perfect supercell, with a search for lower electronic states, in our DFT code (576 atoms): 25 s on one H200.", "HSE06 single point of the defect in the perfect supercell, with a search for lower electronic states, in our DFT code (576 atoms): 27 s on one H200.", "dielectric-dependent r²SCAN hybrid single point of the defect in the perfect supercell, with a search for lower electronic states, in our DFT code (576 atoms): 32 s on one H100.", "dielectric-dependent r²SCAN hybrid single point of the host alone in the perfect supercell, with a search for lower electronic states, in our DFT code (576 atoms): 42 s on one H200."]}